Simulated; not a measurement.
{"fragment": "CH3C(O)O", "formula": "C2H3O2", "face": "Mo(111)", "about": "Part of a network of reactions for the thermal atomic layer deposition of Mo on itself. The slab was cut from the crystal at rev-vdW-DF2's lattice (a = 3.149 Å), and is 9.7 Å thick, with its lowest 50% of atoms held. In rev-vdW-DF2 its surface energy is 8% above that of the lowest face that was tried, (110). In rev-vdW-DF2's tests of this slab with Cl, CO and an adatom, a finer k-mesh than the energies' moved an energy of adsorption by up to 0.03 eV (1.5%), a wider cell (where the site was the same) by 0.010 eV (0.6%), and more held layers by 0.06 eV (3.7%), where the percentages are of those energies' mean size.", "method": "Plane-wave PAW DFT. rev-vdW-DF2 made the structures and vibrations, from starts that learned potentials proposed, and r²SCAN+rVV10, optB88-vdW and RPBE are single points on those structures. optB88-vdW is close kin to rev-vdW-DF2, so their agreement shows little, and RPBE has no dispersion, so it binds large fragments too weakly. A star marks what is adsorbed. Each fragment is alone in its cell on a clean face, where a film that grows is crowded and rough. Energies are electronic, with no zero-point energy unless they say so. The slab is Mo84, with its lowest 42 atoms held, in a cell of 1.20 nm² by 27.5 Å, with a dipole correction. Its k-mesh is 2×2 shifted for structures and 3×3 shifted for energies, which are extrapolated from a Gaussian smearing of 0.2 eV. Each energy had a search for lower electronic states. rev-vdW-DF2's also tested for a magnet, and the other methods have spin only where it found one. Free molecules and solids were relaxed in rev-vdW-DF2 too, in cells and meshes of their own, and each method has one cutoff for them and the slab. Atoms count as bonded within 1.22 times the sum of their covalent radii plus 0.1 Å, and hollows of different stacking aren't told apart. Wavenumbers are with the slab held still, so by the reduced mass the stretch of a bond to one of its atoms is too low, by up to about half where that atom is much the lighter.", "search": "The learned potential PET-MAD relaxed 112 starts, which were made by docking it at random sites. It then tried 64 changes to the lowest. Another learned potential relaxed 144 more starts. DFT relaxed 5 of the proposed structures.", "known_errors": ["Against 9 binding energies of H, O and small molecules on Ru, Rh and Ir, derived from measurements, the mean absolute error was 0.33 eV (29% of the mean size) in rev-vdW-DF2, 0.49 (43%) in r²SCAN+rVV10, 0.33 (29%) in optB88-vdW and 0.29 (25%) in RPBE. In rev-vdW-DF2, all of them were too strong. RPBE's error is mostly that of NH₃ and two alkanes, which it binds too weakly or not at all. In rev-vdW-DF2, 7 differences between them of over 0.2 eV (0.61 on average) were 25% off, and 100% had the right sign. So rev-vdW-DF2 missed our pass mark (0.2 eV and 25%, with differences under 50% off and 85% right in sign). Trends between faces are barely tested. No measured case had a halogen, a precursor or a large ligand, or was on Mo or a compound.", "A random 75 early fragments were searched again, about three times as hard and from another seed. In rev-vdW-DF2 that found a state over 0.1 eV lower (3% of a mean formation energy) in 6 of them, by at most 0.8 eV. The larger ones among them had had about 50 to 65 starts on PET-MAD, where later ones have 112."], "formation_energy_eV": {"reaction": "2 CH4(g) + 2 H2O(g) → CH3C(O)O* + 4.5 H2(g)", "rev-vdW-DF2": -0.02, "r²SCAN+rVV10": 0.03, "optB88-vdW": -0.19, "RPBE": 1.09, "range": "1.28 eV, 385% of their mean size (0.22 eV without RPBE)", "signs": "differ, but only by RPBE's"}, "in_rev-vdW-DF2": {"bonded": "O to 2 Mo; O to 1 Mo", "bonds_to_the_slab_Å": {"O6–Mo(s)": [2.22, 2.24], "O7–Mo(s)": [2.13]}, "own_bonds_Å": {"C1–H2": 1.1, "C1–H3": 1.1, "C1–H4": 1.09, "C1–C5": 1.5, "C5–O6": 1.3, "C5–O7": 1.26}, "bader_charge_e": -0.73, "bader_charges_e": {"C1": 0.02, "H2": 0.04, "H3": 0.05, "H4": 0.04, "C5": 1.51, "O6": -1.21, "O7": -1.18}, "work_function_eV": {"clean": 4.27, "with_it": 3.78}, "d_band_centre_of_the_bonded_atoms_when_clean_eV": -0.13, "largest_move_of_a_slab_atom_Å": 0.12, "wavenumbers_cm-1": "46 81 103 120 199 206 268 499 552 632 923 1000 1011 1316 1349 1402 1426 1481 2938 3019 3069", "poses_and_their_eV_above_it_on_the_structures_mesh": [["O to 2 Mo; O to 1 Mo", 0.0], ["O to 1 Mo (×2)", 0.16], ["C to 2 Mo; O to 2 Mo; O to 1 Mo", 0.27]], "structure_Å": "C1 0.00 0.00 3.52; H2 -0.76 -0.72 3.85; H3 0.93 -0.56 3.31; H4 0.21 0.74 4.30; C5 -0.41 0.68 2.26; O6 -1.13 0.02 1.41; O7 -0.05 1.87 2.02; Mo(s) -1.52 0.76 -0.65; Mo(s) -0.67 -1.70 0.05; Mo(s) 0.19 2.76 0.10"}, "run_times": ["a search for a fragment's poses with the learned potential PET-MAD (91 atoms): 1,037 s on 16 vCPUs (Intel Xeon).", "relaxations with a learned potential, and not DFT (91 atoms): 28 s on one shared H100.", "rev-vdW-DF2 relaxation of a slab, 6 runs (84 to 91 atoms): 71 to 494 s each on 16 vCPUs (AMD EPYC, Intel Xeon).", "rev-vdW-DF2 single point on a slab, with a search for lower electronic states, 3 runs (84 to 91 atoms): 73 to 595 s each on 16 vCPUs (AMD EPYC, Intel Xeon).", "r²SCAN+rVV10 single point on a slab, with a search for lower electronic states, 2 runs (84 to 91 atoms): 220 to 349 s each on 16 vCPUs (AMD EPYC).", "optB88-vdW single point on a slab, with a search for lower electronic states, 2 runs (84 to 91 atoms): 70 to 298 s each on 16 vCPUs (AMD EPYC, Intel Xeon).", "RPBE single point on a slab, with a search for lower electronic states, 2 runs (84 to 91 atoms): 80 to 89 s each on 16 vCPUs (AMD EPYC).", "rev-vdW-DF2 force constants of an adsorbate by finite differences in the DFT code, 2 runs (91 atoms): 896 to 901 s each on 16 vCPUs (Intel Xeon)."]}